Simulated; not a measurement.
{"formula": "ScCu3Zn6", "space_group": "P2_1/c", "property": "orbital make-up of the electronic states", "method": {"name": "r²SCAN, with Löwdin's projections of the states", "program": "our DFT code", "known_error": "In our tests on 61 crystals, our DFT code and VASP agreed within 0.05 eV on a centre and 1 point on a share nine times in ten, but another choice of orbitals often changes a share by 10 to 60% of itself, and typically moves a centre by 0.1 eV, or by 0.3 for an early metal's d and 0.7 for a metal's p."}, "notes": ["Our DFT code projects the states on free atoms' orbitals, made orthogonal by Löwdin's method, and our own script averages over energy, so counts and shares are approximate.", "A shell's centre is the mean energy of the middle 80% of its filled states, over all its element's atoms, and its marks are the means around their 10% and 90% points. Its count includes its share of the bonds, so a formally empty shell has one too.", "In our tests against measurement (in arXiv:1505.05245 and arXiv:2007.11150), r²SCAN put the d states of Zn and Cd 1.6 to 3.2 eV too high.", "Energies are from the Fermi level, and states are counted down to −12 eV, or −17 for Sc 3d and Zn 3d. A shell may have gaps between its marks, so its centre is a mean and needn't be a level. Weight in a distant band can pull a mark far out, and the centre too.", "Densities of states are of both spins, and are converged to about 5%, except beside narrow peaks and in dips. Those at the Fermi level are averaged over about 0.1 eV, so beside a steep edge they take in its tail.", "The d shell of Sc is wide enough to take in part of the neighbours' states, so its weight in the filled states and at the Fermi level can be too high."], "caution": "Some of these results are doubtful; see the notes after them.", "structure": {"cell": {"a": 6.401, "b": 6.371, "c": 8.077, "beta": 119.33}, "sites": [["Sc", "2a", 0, 0, 0], ["Cu", "2b", 0.5, 0, 0], ["Cu", "4e", 0.2267, 0.19, 0.4181], ["Zn", "4e", 0.1384, 0.0235, 0.6738], ["Zn", "4e", 0.2618, 0.6805, 0.8745], ["Zn", "4e", 0.4718, 0.1906, 0.263]], "relaxed_in": "r²SCAN", "starting_structure": "a calculated one from the Alexandria database"}, "values": {"filled_shells": {"Sc 3d": {"electrons_per_atom": 2.2, "centre_eV": -1.75, "lower_mark_eV": -5.7, "upper_mark_eV": -0.2}, "Cu 3d": {"electrons_per_atom": 9.8, "centre_eV": -3.35, "lower_mark_eV": -4.4, "upper_mark_eV": -2.5}, "Zn 3d": {"electrons_per_atom": 10.0, "centre_eV": -7.55, "lower_mark_eV": -8.1, "upper_mark_eV": -7.0}}, "states_at_the_fermi_level_per_eV_per_atom": 0.34, "mean_states_per_eV_per_atom_in_ranges_from_the_fermi_level": {"−1.5 to 0 eV": 0.39, "−0.3 to 0 eV": 0.38, "0 to 0.3 eV": 0.35, "0 to 1.5 eV": 0.32}, "shares_at_the_fermi_level_percent": {"Sc 3d": 32, "Cu 3d": 7, "Zn 3d": 1, "the rest": 60}, "states_at_the_fermi_level_per_eV_per_atom_of_its_element": {"Sc 3d": 1.1, "Cu 3d": 0.082, "Zn 3d": 0.008}}, "ground_state": {"method": "r²SCAN", "program": "our DFT code", "energy_above_hull_meV_per_atom": 56, "magnetic_order": "none"}, "notes_on_the_results": {"notes": ["Within 1.5 eV of the Fermi level the density of states, per eV and atom and averaged over about 0.1 eV, is highest (0.44) at −0.50 eV. Within 1.5 eV of the Fermi level it is lowest (0.24) at +0.75 eV.", "The rest of the states lies in shells that aren't named, such as most elements' outer s, or in no orbital, as between the atoms. At the Fermi level it is so large that the named shells are a poor description. Most metals' empty p shells aren't projected on, so their neighbours' counts and shares take in part of that weight."]}, "run_times": {"this_property": ["Our DFT code, r²SCAN single point with density of states (20 atoms, 180 k-points, 1,210-point k-mesh for the density of states): 2.5 min on 16 vCPUs (Intel Xeon)."]}}